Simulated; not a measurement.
{"formula": "BeSiN2", "space_group": "I-42d", "property": "Seebeck coefficient against doping and temperature", "of": {"carriers": "electrons"}, "method": {"name": "Boltzmann equation at a constant relaxation time, on HSE06's bands with spin–orbit coupling, as our own script fitted them to its levels and r²SCAN's", "program": "The DFT code and BoltzTraP2 26.3.1", "known_error": "In our only tests with gaps over 1 eV in r²SCAN, on three oxides and TiCoSb, whose gaps reach 2.2 eV, it fell short of all 14 measured coefficients, typically by a third."}, "notes": ["BoltzTraP2 interpolated the bands from 483 k-points that symmetry leaves distinct, and misses further points near the edges by about 1 meV.", "Each mass is that of one parabolic band with as many electrons and the same conductivity or Seebeck coefficient.", "The values without an axis are for grains of all orientations side by side.", "While one sign of carrier conducts, the coefficient depends on how the relaxation time changes with energy, and not on its length. The second set of values has scattering in proportion to the density of states, which in doped crystals missed measurements by more, nearly always falling short, and sometimes had the wrong sign.", "Doping only moves the Fermi level in the static crystal's bands, which is crude at 10²¹ per cm³. Phonon drag and polarons are left out, and whether the crystal can be so doped or so heated isn't calculated.", "The remaining notes are on the crystal's structure and ground state.", "The gap in r²SCAN is typically 20 to 30% too narrow, by our tests."], "caution": "Some of these results are doubtful; see the notes after them.", "values": {"net_doping_per_cm3": [1e+18, 1e+19, 1e+20, 1e+21], "seebeck_coefficient_microvolt_per_K": {"300 K": [-381, -201, -93, null], "600 K": [-515, -323, -160, null], "900 K": [-587, -391, -209, -70]}, "seebeck_coefficient_with_scattering_by_density_of_states_microvolt_per_K": {"300 K": [-309, -127, -44, null], "600 K": [-413, -223, -91, null], "900 K": [-489, -295, -136, -43]}, "seebeck_coefficient_by_axis_microvolt_per_K": {"a": {"300 K": [-377, -196, -88, null], "600 K": [-506, -315, -154, null], "900 K": [-579, -384, -204, -69]}, "c": {"300 K": [-395, -218, -106, null], "600 K": [-539, -346, -173, null], "900 K": [-605, -408, -220, -71]}}, "conductivity_over_relaxation_time_1e18_per_ohm_m_s": {"300 K": [0.08, 0.8, 7.7, null], "600 K": [0.078, 0.78, 7.6, null], "900 K": [0.076, 0.76, 7.5, 70]}, "conductivity_over_relaxation_time_by_axis_1e18_per_ohm_m_s": {"a": {"300 K": [0.094, 0.93, 8.2, null], "600 K": [0.087, 0.86, 8.0, null], "900 K": [0.081, 0.81, 7.8, 70]}, "c": {"300 K": [0.053, 0.54, 6.6, null], "600 K": [0.061, 0.62, 6.8, null], "900 K": [0.066, 0.66, 6.9, 70]}}, "fermi_level_above_the_conduction_band_bottom_eV": {"300 K": [-0.04, 0.03, 0.15, null], "600 K": [-0.16, -0.03, 0.13, null], "900 K": [-0.3, -0.12, 0.09, 0.5]}, "conductivity_mass_in_electron_masses": {"300 K": [0.35, 0.35, 0.37, null], "600 K": [0.36, 0.36, 0.37, null], "900 K": [0.37, 0.37, 0.38, 0.4]}, "seebeck_mass_in_electron_masses": {"300 K": [0.42, 0.45, 0.71, null], "600 K": [0.59, 0.61, 0.72, null], "900 K": [0.69, 0.69, 0.74, 0.8]}, "highest_power_factor_over_relaxation_time_1e10_W_per_m_K2_s": {"300 K": 6.8, "600 K": 21, "900 K": 40}, "doping_at_that_power_factor_per_cm3": {"300 K": 1e+20, "600 K": 2e+20, "900 K": 3e+20}, "seebeck_coefficient_at_that_power_factor_microvolt_per_K": {"300 K": -84, "600 K": -113, "900 K": -126}, "with_a_coefficient_of_at_least_100_microvolt_per_K": {"highest_power_factor_over_relaxation_time_1e10_W_per_m_K2_s": {"300 K": 6.5}, "doping_at_that_power_factor_per_cm3": {"300 K": 8e+19}, "seebeck_coefficient_at_that_power_factor_microvolt_per_K": {"300 K": -101}}, "gap_of_these_bands_eV": 4.86}, "structure": {"cell": {"a": 4.051, "c": 8.116}, "sites": [["Be", "4a", 0, 0, 0], ["Si", "4b", 0, 0, 0.5], ["N", "8d", 0.2558, 0.25, 0.125]], "relaxed_in": "r²SCAN", "starting_structure": "a calculated one from the Alexandria database"}, "ground_state": {"method": "r²SCAN", "program": "dft", "energy_above_hull_meV_per_atom": 0, "magnetic_order": "none"}, "notes_on_the_results": {"notes": ["The bands are r²SCAN's, corrected by a fit to HSE06's own levels at 60 k-points. Near the edges the fit misses a point that is left out of it by about 1 meV, on average.", "The bands have a gap of 4.86 eV, against a gap of 4.20 eV in r²SCAN with spin–orbit coupling.", "Within 0.3 eV of their bottom, the conduction bands have minima at Γ (one valley) and at the zone-boundary point k = (0, 0, 1) (one valley, shared by 2 bands, 0.10 eV higher). Here k is in the reciprocal axes of the conventional cell. Valleys with a barrier of under 15 meV between them count as one.", "A null Seebeck coefficient at one doping is where the Fermi level would lie over 0.5 eV beyond the gap, which wasn't calculated.", "The highest power factor is sought among the dopings of 10¹⁷ to 10²¹ per cm³ that give the coefficient the carriers' own sign, and leave the Fermi level within 0.5 eV of the gap. At 300 K its coefficient is under 100 μV/K in size, so the carriers' own conduction of heat would leave a poor thermoelectric."]}, "run_times": {"this_property": ["r²SCAN+SOC single point with band energies, 3 runs (8 atoms, 128 k-points): from 7 s (bands at 66 k-points) to 14 s (bands at 249 k-points) on 16 vCPUs (AMD EPYC), summing to 33 s.", "r²SCAN+SOC single point with band energies, 2 runs (8 atoms, 128 k-points): 7 s (bands at 12 k-points) and 7 s (bands at 7 k-points) on 4 vCPUs (AMD EPYC).", "Gaussian-process model of a hybrid's correction to the bands, 3 runs: 2 to 3 s each on 4 vCPUs (AMD EPYC), summing to 8 s.", "HSE06+SOC single point with band energies, 2 runs (8 atoms, 75 k-points, light settings): 31 s (bands at 28 k-points) and 33 s (bands at 20 k-points) on 16 vCPUs (AMD EPYC).", "BoltzTraP2, band interpolation and Boltzmann transport (8 atoms, 12 bands, 483 irreducible k-points): 11 s on 4 vCPUs (AMD EPYC).", "BoltzTraP2, band interpolation and search for valleys (8 atoms, 12 bands, 483 irreducible k-points): 6 s on 4 vCPUs (AMD EPYC).", "Together these used 28 vCPU-minutes."]}}